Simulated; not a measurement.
{"formula": "C12H12Br2MnN4O2", "space_group": "C2/c", "property": "refractive index and optical absorption", "method": {"name": "r²SCAN+rVV10 by independent particles, moved to HSE06's gap, without excitons, local fields, phonons or spin–orbit coupling", "program": "dft", "known_error": "We have no test on magnets, and in our tests on 54 other crystals with direct gaps over 1.2 eV, it missed the refractive index measured below the gap by 3% on average."}, "notes": ["In a magnet one shift for all transitions is crude, and those within an ion's own shell, which colour many such crystals, are missing.", "The onsets share the error of HSE06's gap. We have no test on such magnets, and in our tests on 44 magnetic insulators of 3d metals HSE06 missed the measured gap by 0.7 eV on average.", "The remaining notes are on the crystal's structure and ground state.", "Without a U, the gap in r²SCAN+rVV10 of a compound with moments on an open d shell can be several times too narrow.", "r²SCAN+rVV10 can choose the wrong magnetic order, or give one to a crystal that really has none."], "caution": "Some of these results are doubtful; see the notes after them.", "structure": {"cell": {"a": 7.674, "b": 12.717, "c": 15.042, "beta": 100.27}, "sites": [["Mn", "4e", 0, 0.1342, 0.25], ["C", "8f", 0.0594, 0.3001, 0.4041], ["C", "8f", 0.1062, 0.1315, 0.6001], ["C", "8f", 0.1158, 0.2583, 0.0942], ["C", "8f", 0.1339, 0.3748, 0.4669], ["C", "8f", 0.191, 0.2061, 0.6603], ["C", "8f", 0.1954, 0.0908, 0.5354], ["O", "8f", 0.1676, 0.3576, 0.8622], ["N", "8f", 0.1458, 0.2599, 0.3413], ["N", "8f", 0.1664, 0.1782, 0.1438], ["H", "8f", 0.0252, 0.1053, 0.8933], ["H", "8f", 0.0612, 0.4034, 0.5175], ["H", "8f", 0.1249, 0.2402, 0.7114], ["H", "8f", 0.1344, 0.0338, 0.4859], ["H", "8f", 0.1498, 0.4158, 0.8182], ["H", "8f", 0.198, 0.2942, 0.0508], ["Br", "8f", 0.2392, 0.4955, 0.693]], "relaxed_in": "r²SCAN+rVV10", "starting_structure": "a measured one from the Crystallography Open Database"}, "values": {"refractive_index_at_long_wavelengths": 1.84, "electronic_permittivity": 3.38, "refractive_index_at_589_nm": 1.91, "refractive_index_at_589_nm_by_polarisation": {"nearly perpendicular to the ab plane": 1.79, "along b": 1.89, "at 3° from a": 2.04}, "birefringence_at_long_wavelengths": 0.207, "birefringence_at_589_nm": 0.254, "abbe_number": null, "onset_of_direct_absorption_at_1_per_μm_eV": 2.75, "onset_above_band_gap_eV": 0.04, "onset_of_direct_absorption_at_10_per_μm_eV": 4.19, "direct_absorption_at_589_nm_per_μm": 0, "efficiency_of_an_ideal_solar_cell_0.5_μm_thick_by_direct_absorption_percent": 5.9}, "ground_state": {"method": "r²SCAN+rVV10", "program": "dft", "energy_above_hull_meV_per_atom": 320, "magnetic_order": "antiferromagnetic"}, "notes_on_the_results": {"notes": ["Every transition is moved up by 1.28 eV, which makes the least direct gap 2.72 eV, as in HSE06. That is also its band gap, to within 0.02 eV.", "The transition across r²SCAN+rVV10's least direct gap is weak: its Kane energy 2|p|²/m is 0.02 eV, as a mean over polarisations. That is summed over the 2 transitions within about 0.03 eV of the lowest. The first transition at that point whose mean Kane energy is 1 eV or more lies 1.75 eV higher.", "Some polarisation reaches 1 per μm at 2.73 eV, but from 3.63 to 3.82 eV none does, and only at 3.95 eV do they all. The first polarisation lies at 25° from a and the last at 4° from c, 84° apart. In between, the strongest absorption falls back to 0.08 per μm, at 3.80 eV.", "Up to 10 eV, the mean ε₂, smoothed by 0.1 eV, has peaks of 0.26 at 2.9 eV, 3.5 at 4.6 eV, 2.3 at 6.3 eV and 2.4 at 7.5 eV.", "The mean index rises by 0.0682 from 656 to 486 nm, for an Abbe number of 13.3, which doesn't count, since the crystal absorbs at or near those wavelengths.", "Sunlight (AM1.5G) offers 3.9 mA/cm² above the band gap of 2.71 eV, of which a film 500 nm thick on a mirror, with no reflection at its front, absorbs 2.7. With only the radiative loss of a perfect absorber with that gap, a film's efficiency would be 5.9%.", "A weaker band lies below the main absorption, and the onset at 1 per μm may be either's.", "The remaining notes are on the crystal's structure and ground state.", "Its volume ends 5% smaller than in the measured structure from which it began. The calculation leaves out thermal and zero-point expansion.", "The spins lie 7.4 Å or more apart and hardly couple, so they would be paramagnetic at all but the lowest temperatures."]}, "run_times": {"this_property": ["HSE06 single point with band energies (132 atoms, 9 k-points, bands at 3 k-points, spin-polarised): 4.2 min on 32 vCPUs (Intel Xeon).", "r²SCAN+rVV10 single point with independent-particle optics (132 atoms, 36 k-points, 597 bands, k·p interpolation between the k-points, spin-polarised): 8.5 min on 16 vCPUs (Intel Xeon).", "r²SCAN+rVV10 single point with independent-particle optics (132 atoms, 36 k-points, 1 k-point for the optics, 179 empty bands, spin-polarised): 7.7 min on 16 vCPUs (AMD EPYC).", "Together these used 6.6 vCPU-hours."]}}